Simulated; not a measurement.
{"title": "The residual resistivity of Ru2Si (space group Pnma) with Ru on sites of Si, 6.2 for each 100 of all its sites, which is 19% of its Si sites", "composition, at.%": {"Si": 27.1, "Ru": 72.9}, "the perfect crystal": "Ru2Si (space group Pnma), Pnma (62)", "series": ["The residual resistivity of Ru2Si (space group Pnma) with Ru on sites of Si", "The residual resistivity of Ru2Si (space group Pnma) with defects, about 6 for each 100 of all the crystal's sites", "The residual resistivity of silicides with the other element on sites of Si, about 6 for each 100 of all the crystal's sites"], "method": "The Kubo–Greenwood formula, summed by our own script on the levels and velocities of plane-wave PAW DFT in VASP 6.6.1, in r²SCAN, PBEsol and LDA, all on structures that PBEsol relaxed at 400 eV on 2×2×2 k-points. Each method has one self-consistent run on each cell, on 8 other inequivalent k-points, at 400 eV, with a Gaussian smearing of 0.1 eV and the PBE PAW datasets Si and Ru. The runs have no spin, and no moments were tried. A periodic cell conducts perfectly by itself, so each one's conductivity, as a mean over directions, was summed with an added scattering rate η of 0.1 to 0.5 eV (a Lorentzian's half width), and fitted to 1/(ρ + aη) + cη. The result is the cells' mean ρ, and the extrapolation is our own. The atoms are at rest, so it leaves out phonons, as well as grain boundaries, surfaces, spin–orbit coupling and localisation beyond the cell.", "structures found by": "Three supercells of different shapes each had 64 Si and 128 Ru sites. In each, 12 random Si atoms were replaced by Ru. Each cell was shaken and relaxed on the learned potential PET-MAD, and PBEsol then relaxed its atoms and its cell. The disorder is frozen in, and wasn't annealed. We didn't calculate whether the crystal would hold so much, or would hold it in this form, so a real film may instead have other defects, clusters or a second phase.", "our tests": "We compared about 680 of our results with about 3 defects for each 100 sites, in PBEsol, with the dilute limit by another method and program, which they needn't match exactly. In hosts with ample carriers, about 530 defects with no spin gave a median of 0.99 times that limit, with four fifths between 0.78 and 1.22 times, and all between 0.3 and 2.5. Another 70 weak scatterers, whose limit is under 5 µΩ·cm, gave 0.8 to 2.3 times, and 34 that were run with spin 0.2 to 1.9. In semimetals and other hosts with few carriers, 46 gave 0.1 to 3.3 times. That leaves out the cases that we call unresolved and ten whose guests lay in another place, and no larger amount was compared. The functionals share these errors, so their spread is no bound on them.", "lab check": "This method narrowly passed its lab check on crystals. r²SCAN (or PBEsol, for three with moments) was off by a factor of 1.32 on average, where our limit for passing is 1.35, against the measured residual resistivities of 21 crystals with 2 to 26% of vacancies or solutes. It gave 0.6 to 1.3 times the measured value, but 3.5 times for one nitride whose perfect crystal is unstable. It put in the right order all ten pairs that differ only in amount, and whose measured values differ by over 20%. None had interstitials or exchanged atoms, and none was of NiAl, TiN, Ru, Mo, Rh or Ir.", "doubts": ["Some of these results are doubtful; see the notes after them."], "results": {"r²SCAN": {"the residual resistivity, in µΩ·cm": 143, "the same from each cell alone, µΩ·cm": [137, 148, 146], "the same from η of 0.2 to 0.6 eV, µΩ·cm": 146, "the same for the perfect crystal, which should give zero, µΩ·cm": 11.7, "states at the Fermi level, per eV and atom": 0.7, "the perfect crystal's states there": 0.72}, "PBEsol": {"the residual resistivity, in µΩ·cm": 137, "the same from each cell alone, µΩ·cm": [131, 140, 140], "the same from η of 0.2 to 0.6 eV, µΩ·cm": 140, "the same for the perfect crystal, which should give zero, µΩ·cm": 13.6, "states at the Fermi level, per eV and atom": 0.75, "the perfect crystal's states there": 0.76}, "LDA": {"the residual resistivity, in µΩ·cm": 136, "the same from each cell alone, µΩ·cm": [129, 139, 139], "the same from η of 0.2 to 0.6 eV, µΩ·cm": 139, "the same for the perfect crystal, which should give zero, µΩ·cm": 13.6, "states at the Fermi level, per eV and atom": 0.75, "the perfect crystal's states there": 0.76}}, "the methods' range, as % of their mean": 5, "the resistivity over the number of defects for each 100 of all the sites, µΩ·cm": {"r²SCAN": 23, "PBEsol": 22, "LDA": 22}, "the relaxed cells, in PBEsol": {"density, g/cm³": 10.4, "the perfect crystal's density, g/cm³": 9.91, "swelling over the perfect crystal with as many sites, % by volume (unsure by 0.5 points or more)": 1.1, "the largest principal strain of any cell against the perfect crystal, at equal volumes, % (unsure by up to 2 points)": 1.1, "rms move of the atoms from their sites, Å": 0.1, "shortest and typical distance from an atom of the first element to the nearest of the second, Å": {"Si–Si": [3.09, 3.23], "Si–Ru": [2.37, 2.42], "Ru–Ru": [2.45, 2.59]}}, "the first cell": {"vectors, Å": [[-10.362, -4.012, -7.415], [-10.445, 4.012, 7.534], [0.041, 12.033, -7.472]], "atoms, Å": [["Si", -11.43, 13.01, -4.45], ["Si", -4.16, -0.97, -2.95], ["Si", -1.52, 11.02, -8.19], ["Si", -4.17, 3.04, -2.95], ["Si", -14.03, 5.05, 0.83], ["Si", -1.55, 3.0, -0.72], ["Si", -11.37, 8.99, -4.44], ["Si", -13.97, 8.96, -6.66], ["Si", -11.99, 11.06, -0.62], ["Si", -6.24, 1.06, -4.48], ["Si", -9.34, 2.94, -2.9], ["Si", -8.76, 1.02, -6.67], ["Si", -6.71, 2.99, -0.75], ["Si", -9.45, 3.06, 4.57], ["Si", -8.89, 0.99, 0.75], ["Si", -6.23, 4.98, -4.46], ["Si", -8.8, 5.02, -6.69], ["Si", -6.73, 7.0, -0.71], ["Si", -16.64, 1.05, -4.43], ["Si", -9.41, 6.97, 4.55], ["Si", -8.83, 4.99, 0.79], ["Si", -17.19, 3.08, -0.67], ["Si", -6.18, 9.0, -4.45], ["Si", -9.38, 11.03, -2.91], ["Si", -8.75, 9.03, -6.66], ["Si", -6.83, 11.0, -0.71], ["Si", -16.57, 4.96, -4.42], ["Si", -8.81, 9.05, 0.81], ["Si", -6.72, 2.99, -8.16], ["Si", -16.53, 9.03, -4.43], ["Si", -9.32, 7.04, -10.41], ["Si", -19.17, 9.03, -6.61], ["Si", -6.77, 7.05, -8.22], ["Si", -11.42, 8.99, -11.89], ["Si", -14.65, -1.1, -2.93], ["Si", -3.6, 0.99, 0.79], ["Si", -11.92, 11.02, -8.17], ["Si", -11.4, 9.08, 3.07], ["Si", -4.09, 7.01, -2.91], ["Si", -11.94, 3.01, -8.13], ["Si", -14.02, 1.01, -6.64], ["Si", -12.02, 2.96, -0.64], ["Si", -11.31, 5.01, -11.88], ["Si", -4.18, 11.03, -2.97], ["Si", -3.62, 9.04, -6.68], ["Si", -11.88, 7.01, -8.18], ["Si", -11.36, 5.09, -4.45], ["Si", -14.5, 7.02, -2.9], ["Si", -14.02, 5.03, -6.67], ["Si", -9.4, -0.97, -2.92], ["Si", -19.22, 0.99, 0.83], ["Si", -6.75, 11.03, -8.17], ["Ru", -14.08, 1.01, 0.95], ["Ru", -15.42, 2.98, 2.19], ["Ru", -10.52, 13.04, -2.07], ["Ru", -12.83, 3.18, 1.76], ["Ru", -13.18, 12.92, -1.52], ["Ru", -13.87, 13.08, -4.07], ["Ru", -12.12, 2.97, 4.33], ["Ru", -11.35, 0.99, 0.53], ["Ru", -4.27, 11.02, -7.95], ["Ru", -11.48, 5.01, 2.99], ["Ru", -5.0, 3.13, -5.36], ["Ru", -10.55, 5.03, 5.43], ["Ru", -12.81, 6.9, 1.75], ["Ru", -2.7, 1.0, -1.55], ["Ru", -13.95, 5.05, 3.36], ["Ru", -1.69, 3.05, -3.22], ["Ru", -11.32, 5.01, 0.5], ["Ru", -4.25, 3.0, -0.46], ["Ru", -14.52, 11.05, -2.8], ["Ru", -15.37, 11.11, -5.33], ["Ru", -10.59, 8.97, -1.97], ["Ru", -12.82, 10.95, -5.8], ["Ru", -13.2, 9.19, -1.56], ["Ru", -13.87, 9.01, -4.16], ["Ru", -12.05, 11.0, -3.16], ["Ru", -11.21, 9.02, -6.93], ["Ru", -4.32, 7.04, -7.88], ["Ru", -10.25, 3.04, -5.26], ["Ru", -5.29, 1.03, -2.14], ["Ru", -7.67, 3.03, -5.84], ["Ru", -7.9, 1.02, -1.54], ["Ru", -8.7, 0.99, -4.19], ["Ru", -6.9, 3.01, -3.21], ["Ru", -16.5, 5.02, 0.62], ["Ru", -9.56, 3.03, -0.46], ["Ru", -6.3, 13.03, -4.55], ["Ru", -17.06, 11.04, -8.22], ["Ru", -10.28, 2.94, 2.2], ["Ru", -15.75, 9.09, -9.45], ["Ru", -7.67, 2.86, 1.62], ["Ru", -7.94, 12.97, -1.56], ["Ru", -8.75, 13.04, -4.15], ["Ru", -7.0, 3.06, 4.19], ["Ru", -6.03, 0.98, 0.48], ["Ru", -9.47, 15.03, -0.4], ["Ru", -9.27, 7.02, -2.88], ["Ru", -10.22, 7.03, -5.32], ["Ru", -5.29, 5.02, -2.1], ["Ru", -7.63, 7.0, -5.85], ["Ru", -7.98, 5.13, -1.62], ["Ru", -8.7, 4.95, -4.14], ["Ru", -6.83, 7.01, -3.26], ["Ru", -6.09, 5.02, -7.0], ["Ru", -9.53, 7.04, -0.38], ["Ru", -10.28, 7.09, 2.22], ["Ru", -15.78, 0.84, -2.03], ["Ru", -7.7, 7.01, 1.62], ["Ru", -18.33, 1.06, -1.52], ["Ru", -8.74, 5.02, 3.24], ["Ru", -17.3, 3.0, -3.13], ["Ru", -6.13, 4.97, 0.49], ["Ru", -9.42, -0.98, -7.88], ["Ru", -10.27, 11.0, -5.26], ["Ru", -5.29, 8.99, -2.11], ["Ru", -7.63, 11.16, -5.77], ["Ru", -7.96, 8.88, -1.61], ["Ru", -8.67, 9.07, -4.16], ["Ru", -6.9, 10.98, -3.2], ["Ru", -6.08, 9.03, -6.92], ["Ru", -9.54, 11.01, -0.43], ["Ru", -9.21, 3.01, -10.34], ["Ru", -10.27, 11.05, 2.19], ["Ru", -15.72, 5.08, -2.08], ["Ru", -18.05, 7.03, -5.79], ["Ru", -18.34, 5.14, -1.56], ["Ru", -19.03, 4.96, -4.1], ["Ru", -17.23, 7.02, -3.22], ["Ru", -16.47, 5.01, -6.92], ["Ru", -9.5, 3.01, -7.9], ["Ru", -10.22, 7.02, -12.74], ["Ru", -15.73, 8.97, -2.07], ["Ru", -17.98, 11.15, -5.72], ["Ru", -7.89, 4.89, -9.1], ["Ru", -19.03, 9.09, -4.12], ["Ru", -6.81, 6.96, -10.7], ["Ru", -16.45, 9.0, -6.89], ["Ru", -9.43, 7.02, -7.91], ["Ru", -5.12, 3.04, 2.11], ["Ru", -10.46, 9.02, -9.55], ["Ru", -12.82, -0.92, -5.76], ["Ru", -13.06, 8.97, -8.98], ["Ru", -13.89, 9.0, -11.61], ["Ru", -12.16, -1.06, -3.18], ["Ru", -11.22, -3.02, -6.93], ["Ru", -14.56, 10.98, -7.89], ["Ru", -3.65, 5.04, -6.57], ["Ru", -5.01, 6.9, -5.32], ["Ru", -10.45, 0.94, -9.54], ["Ru", -2.44, 7.1, -5.8], ["Ru", -2.68, 5.03, -1.52], ["Ru", -3.4, 5.04, -4.13], ["Ru", -1.63, 7.04, -3.21], ["Ru", -11.35, 9.06, 0.55], ["Ru", -4.3, 7.02, -0.41], ["Ru", -11.54, 0.99, -4.47], ["Ru", -14.5, 2.99, -2.84], ["Ru", -15.45, 2.99, -5.27], ["Ru", -10.55, 0.97, -2.06], ["Ru", -12.79, 2.9, -5.73], ["Ru", -13.2, 1.09, -1.59], ["Ru", -14.0, 0.91, -4.12], ["Ru", -12.01, 3.09, -3.17], ["Ru", -11.19, 0.99, -6.9], ["Ru", -14.72, 3.06, -0.36], ["Ru", -5.07, 10.98, -5.32], ["Ru", -10.45, 5.08, -9.53], ["Ru", -2.46, 11.01, -5.86], ["Ru", -13.05, 5.02, -8.98], ["Ru", -3.45, 9.01, -4.17], ["Ru", -12.09, 7.0, -10.67], ["Ru", -11.26, 13.05, 0.56], ["Ru", -14.76, 7.01, -7.94], ["Ru", -11.98, 7.02, -0.82], ["Ru", -15.46, 6.98, -5.26], ["Ru", -10.59, 5.08, -2.0], ["Ru", -12.86, 6.99, -5.89], ["Ru", -13.2, 4.88, -1.58], ["Ru", -13.85, 5.02, -4.18], ["Ru", -12.08, 7.04, -3.29], ["Ru", -11.24, 5.0, -6.91], ["Ru", -14.69, 7.0, -0.38], ["Ru", -16.7, 13.06, -4.44], ["Ru", -10.27, -1.06, -5.27], ["Ru", -5.3, 9.12, -9.56], ["Ru", -7.6, -1.09, -5.76], ["Ru", -7.87, 9.06, -9.02], ["Ru", -8.68, 9.03, -11.62], ["Ru", -6.91, -0.91, -3.24], ["Ru", -16.53, 1.09, 0.54], ["Ru", -9.47, 11.02, -7.9]]}, "notes_on_the_results": {"doubts": ["The perfect crystal should give zero, but gives 14 µΩ·cm in PBEsol and 14 µΩ·cm in LDA, as the fit can take low transitions between a crystal's own bands for scattering. This value may be too high by about as much."]}, "run_times": ["relaxations with the learned potential PET-MAD, and not DFT, 4 runs (192 atoms): 22 to 43 s each on 4 vCPUs (AMD EPYC, Intel Xeon).", "PBEsol relaxation, in VASP, 4 runs (192 atoms): 1,928 to 3,160 s each on 32 vCPUs (AMD EPYC, Intel Xeon).", "r²SCAN single point with optical matrix elements, in VASP, 6 runs (192 atoms): 1,687 to 3,247 s each on 32 vCPUs (AMD EPYC, Intel Xeon).", "PBEsol single point with optical matrix elements, in VASP, 6 runs (192 atoms): 907 to 2,320 s each on 32 vCPUs (AMD EPYC, Intel Xeon).", "LDA single point with optical matrix elements, in VASP, 6 runs (192 atoms): 1,113 to 2,831 s each on 32 vCPUs (AMD EPYC, Intel Xeon)."]}